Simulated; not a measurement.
{"formula": "KLa2NbO6", "space_group": "C2/m", "property": "lattice thermal conductivity", "of": {"temperature_K": 300}, "method": {"name": "the phonons' Boltzmann equation with three-phonon, four-phonon and isotope scattering, and wave-like tunnelling between branches, on forces from r²SCAN", "program": "The DFT code, phono3py 4.13 and FourPhonon 1.3, with our own scripts for the force constants", "known_error": "In our test of r²SCAN near 300 K on 44 crystals that are bonded in three dimensions, it lay typically 13% above single crystals' measured values and 50% above polycrystals', and one in ten was off by a factor of 2."}, "notes": ["The crystal is taken as perfectly ordered, and any mixing of its elements on one kind of site, as in a solid solution, would usually lower the conductivity, and greatly if their masses differ widely.", "The conductivity is a mean over directions, for the perfect lattice as it is at 0 K, whether or not that survives to this temperature.", "The force constants were fitted to the forces in 70 randomly displaced supercells, with Born charges found by perturbation theory with r²SCAN.", "The strongest bonds set the cubic forces' share, which says little of a loosely held atom.", "The carriers' medians are weighted by the heat that each mode carries, and that of the free path needn't be the product of the other two. These medians follow whichever modes still carry the heat, so more scattering can raise them.", "Branches are counted from the lowest at each wavevector.", "The phonons' mesh has 270 wavevectors, and a listed mode's share of the heat is that of all its equivalent wavevectors together. The modes nearest Γ also stand for the longer waves that the mesh misses, so their shares, and those of the lowest frequencies, depend on the mesh.", "Tunnelling between branches is in the conductivity, and is left out of the shares of the heat and of the medians.", "An element's sites are numbered in the order in which the structure lists them.", "Wavevectors q are in the reciprocal axes of the conventional cell.", "The remaining notes are on the crystal's structure and ground state.", "In a wide-gap oxide of Ti, V, Nb, Ta, Mo or W, the gap in r²SCAN is typically 0 to 15% below the measured edge of absorption, by our tests."], "structure": {"cell": {"a": 12.763, "b": 5.788, "c": 8.9, "beta": 106.1}, "sites": [["K", "4i", 0.1149, 0, 0.4818], ["La", "4i", 0.1299, 0, 0.9279], ["La", "4i", 0.4105, 0, 0.7931], ["Nb", "4i", 0.3411, 0, 0.2973], ["O", "4g", 0, 0.2524, 0], ["O", "4i", 0.3224, 0, 0.4942], ["O", "8j", 0.0489, 0.2702, 0.7058], ["O", "8j", 0.2375, 0.2307, 0.1691]], "relaxed_in": "r²SCAN", "starting_structure": "a calculated one from the Materials Project"}, "values": {"conductivity_W_per_m_K": 3.9, "conductivity_by_axis_W_per_m_K": {"a": 3.9, "b": 4.6, "c": 3.1}, "principal_conductivities_W_per_m_K": [3.0, 3.9, 4.6], "isotopically_pure_conductivity_W_per_m_K": 3.9, "conductivity_in_100_nm_grains_W_per_m_K": 2.8, "conductivity_by_axis_within_one_100_nm_grain_W_per_m_K": {"a": 2.9, "b": 3.3, "c": 2.2}, "frequency_below_which_heat_is_carried_in_100_nm_grains_cm-1": {"50%": 62, "90%": 228}, "percent_of_heat_by_the_lowest_three_branches_in_100_nm_grains": 69, "lattice_thermal_diffusivity_mm2_per_s": 1.8, "isochoric_heat_capacity_MJ_per_m3_K": 2.14, "heat_carriers": {"median_free_path_nm": 33, "median_speed_km_per_s": 2.7, "median_lifetime_ps": 11, "percent_of_heat_capacity_that_carries_half_the_heat": 0.75}, "frequency_below_which_heat_is_carried_cm-1": {"50%": 53, "90%": 155}, "percent_of_heat_by_frequency_cm-1": {"0 to 50": 42, "50 to 100": 40, "100 to 150": 7, "150 to 200": 3, "200 to 250": 2, "250 to 300": 1, "300 to 350": 1, "over 350": 4}, "percent_of_heat_by_branch": {"1": 25, "2": 31, "3": 22, "4": 2, "5": 2, "6": 1, "7 to 60": 16}, "modes_that_carry_the_most_heat": [{"branch": 3, "at": "q = (0, 1/9, 0)", "equivalent_wavevectors": 2, "frequency_cm-1": 39, "speed_km_per_s": 5.9, "lifetime_ps": 32, "percent_of_heat": 4.4}, {"branch": 2, "at": "q = (1/3, 1/9, 0)", "equivalent_wavevectors": 4, "frequency_cm-1": 39, "speed_km_per_s": 3.7, "lifetime_ps": 26, "percent_of_heat": 3.4}, {"branch": 1, "at": "q = (0, 0, 1/5)", "equivalent_wavevectors": 2, "frequency_cm-1": 21, "speed_km_per_s": 2.5, "lifetime_ps": 97, "percent_of_heat": 3.0}, {"branch": 3, "at": "q = (1/3, 0, 0)", "equivalent_wavevectors": 2, "frequency_cm-1": 53, "speed_km_per_s": 5.4, "lifetime_ps": 15, "percent_of_heat": 2.6}, {"branch": 3, "at": "q = (0, 1/9, 1/5)", "equivalent_wavevectors": 4, "frequency_cm-1": 53, "speed_km_per_s": 4.9, "lifetime_ps": 11, "percent_of_heat": 2.3}, {"branch": 2, "at": "q = (0, 1/9, 1/5)", "equivalent_wavevectors": 4, "frequency_cm-1": 33, "speed_km_per_s": 3.1, "lifetime_ps": 27, "percent_of_heat": 2.2}, {"branch": 2, "at": "q = (1/3, 1/9, −1/5)", "equivalent_wavevectors": 4, "frequency_cm-1": 41, "speed_km_per_s": 3.4, "lifetime_ps": 22, "percent_of_heat": 2.2}, {"branch": 3, "at": "q = (0, 0, 1/5)", "equivalent_wavevectors": 2, "frequency_cm-1": 41, "speed_km_per_s": 5.0, "lifetime_ps": 17, "percent_of_heat": 2.2}], "heat_capacity_weighted_anharmonic_linewidth_percent_of_frequency": 2.4, "cubic_forces_at_classical_thermal_displacements_percent_of_harmonic": 15, "four_phonon_percent_of_heat_carrying_phonons_scattering": 4, "tunnelling_percent_of_conductivity": 11}, "ground_state": {"method": "r²SCAN", "program": "dft", "energy_above_hull_meV_per_atom": 0, "magnetic_order": "none"}, "notes_on_the_results": {"notes": ["The direction of the lowest principal value lies 3° from the normal to a and b.", "The conductivity would be 4% higher without four-phonon scattering, and unchanged in the relaxation-time approximation.", "Our own correction for the longest sound waves, which phono3py's mesh samples poorly, gives 15% of the conductivity.", "The grains' walls are taken to scatter every phonon. The conductivity in grains includes 0.43 W/(m K) of tunnelling, which was calculated again with the walls' scattering added to the modes' widths. The values by axis within one grain include tunnelling.", "Tunnelling isn't calculated again for the mean values without four-phonon scattering and with one isotope of each element, but is held at 0.43 W/(m K).", "By the fitted force constants, the lowest optical mode at Γ is 93 cm⁻¹, moving the atoms mostly along b, with 38% of its kinetic energy on Nb, 29% on La (26% on La1), 20% on O and 13% on K; and the lowest mode of the waves that double the cell, at q = (0, 0, 1/2), is 39 cm⁻¹, moving the atoms mostly along a, with 68% of its kinetic energy on La (38% on La1 and 30% on La2), 16% on O and 15% on Nb. Under 40 cm⁻¹ the fit can be off by tens of cm⁻¹, and can hide a weak instability. A mode can be low because its atoms are heavy, so these shares needn't show which atom is held most loosely.", "A separate calculation of its harmonic spectrum, by frozen waves, found no imaginary mode at its own wavevectors."]}, "run_times": {"this_property": ["Drawing of randomly displaced supercells: 2 s on 4 vCPUs (AMD EPYC).", "r²SCAN single point, 72 runs: from 8 s (60 atoms, 6 k-points) to 33 s (100 atoms, 6 k-points) on 16 vCPUs (AMD EPYC), summing to 19 min.", "r²SCAN single point, 2 runs (60 atoms, 4 k-points): 19 to 22 s each on 4 vCPUs (AMD EPYC).", "r²SCAN DFPT permittivity and Born charges with their ground state (20 atoms, 30 k-points, further k-points of its own for the field's response): 19 s on 16 vCPUs (AMD EPYC).", "phono3py and FourPhonon, phonon Boltzmann transport with three-phonon scattering and randomly sampled four-phonon processes, after a fit of force constants to given forces (20 atoms, 270 three-phonon q-points): 6.2 min on 16 vCPUs (AMD EPYC).", "Together these used 6.8 vCPU-hours."]}}